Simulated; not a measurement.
{"formula": "LaPd6P4", "space_group": "P-6m2", "property": "optical response and colour of a metal", "method": {"name": "r²SCAN", "program": "dft", "known_error": "In our tests on 21 metals, its reflectance near 633 nm missed the measured one by 4 percentage points in the median, but by 19 to 28 in copper, TiN and AuAl₂, and in an earlier test by 38 in VN."}, "notes": ["The spectrum is that of independent particles, without local fields or spin–orbit coupling. The free electrons' damping isn't calculated, but taken as 0.1 eV. The transitions between bands are smeared by 0.1 eV, and their lifetimes, which would smooth peaks and dips, are left out.", "A reflectance is a flat surface's at normal incidence, and the colour is that of its mirror reflection in daylight. They and ε are means over polarisations. The film is free-standing and has that mean ε, and the sunlight is AM1.5G. The sphere is far smaller than the wavelength, and a value for a range is a mean over photon energy. The dip is the lowest clear local minimum from 390 to 750 nm, and its place is only rough.", "r²SCAN misplaces the f levels of La, so the transitions from or to them are unreliable.", "The lowest plasmon is taken as the first energy at which ε₁ rises through zero with an ε₂ under 2, or under 5 if that zero is sharp. The strongest peak of energy loss can lie far higher. Over 8 eV ε₁ often grazes zero, so the plasmon can be many eV wide, and another zero could have counted. Its energy hasn't been tested against measurement."], "values": {"unscreened_plasma_energy_of_free_electrons_eV": 3.23, "least_unscreened_plasma_energy_over_polarisations_eV": 2.83, "polarisation_of_plasmon_and_onset": "along c", "lowest_plasmon_eV": 16.63, "interband_onset_eV": null, "reflectance_percent": {"450 nm": 38, "550 nm": 44, "633 nm": 47, "650 nm": 49}, "permittivity_at_633_nm": {"ε1": -1.6, "ε2": 11}, "dip_in_reflectance": {"wavelength_nm": 480, "reflectance_percent": 36}, "interband_ε2": {"0.5 eV": 75, "0.75 eV": 52, "1 eV": 39, "1.25 eV": 24, "1.5 eV": 17, "2 eV": 11, "3 eV": 11, "5 eV": 8.2}, "plasmonic_quality_−ε1/ε2_at_633_nm": 0.14, "colour_CIELAB": {"L*": 71, "a*": 1, "b*": 5, "C*": 6}, "sunlight_absorbed_by_an_opaque_piece_percent": 45, "daylight_through_a_10_nm_film_percent": 38, "width_of_hyperbolic_range_eV": 0.0, "absorption_of_a_small_sphere_in_water_um2_per_um3": {"400 to 700 nm": 18, "700 to 1350 nm": 6.9}, "mean_interband_ε2_from_800_to_2500_nm": 39}, "structure": {"cell": {"a": 7.129, "c": 3.975}, "sites": [["La", "1a", 0, 0, 0], ["Pd", "3j", 0.5351, 0.4649, 0], ["Pd", "3k", 0.1986, 0.8014, 0.5], ["P", "1c", "1/3", "2/3", 0], ["P", "3k", 0.811, 0.189, 0.5]], "relaxed_in": "r²SCAN", "starting_structure": "a guess, made by putting other elements into a known structure and scaling its cell"}, "ground_state": {"method": "r²SCAN", "program": "dft", "energy_above_hull_meV_per_atom": 125, "magnetic_order": "none"}, "notes_on_the_results": {"notes": ["The free electrons' plasma energy is 3.23 eV (2.8 across c and 3.9 along c). The plasmon is given for light polarised along c, where the crystal conducts best. That polarisation's ε₁ first rises through zero at 1.97 eV, but with an ε₂ of 7.9 that is too damped to count as a plasmon. The lowest zero that is sharp, or has little loss, is the plasmon at 16.63 eV.", "Up to 8 eV, the mean ε₂ of the transitions between bands has a local peak of 11 at 3.2 eV. For light polarised along c, the ε₂ of the transitions between bands is already over 1 at 0.3 eV, the lowest energy that is looked at, so no onset is given. A clear window, in which it stays under 1 just above the plasmon, is looked for only where the plasmon lies under 5 eV.", "At 633 nm, by axis, ε is −2.3 + 13i across c and −0.20 + 8.0i along c. Depending on the polarisation, it reflects 51% across c and 39% along c, a contrast of 12 points.", "Between 0.5 and 5 eV, a small sphere of it in water absorbs with its most prominent peak at 2.44 eV, where its cross-section for each volume is 21 μm² per μm³ and ε is 0.68 + 9.6i for the polarisation that absorbs most. By 5 eV that cross-section has risen further, to 52. The sphere's plasmon needs ε₁ near −3.5 and a small ε₂.", "From 7.60 eV to 8 eV, the highest that is looked at, ε₁ is negative for one polarisation and positive for another, and that is the widest of several such stretches. But to count as hyperbolic it has to be larger in size than ε₂ in both, and no such range is 0.05 eV wide. Within that stretch it comes nearest at 7.71 eV, where ε is 0.46 + 4.9i across c and −0.53 + 5.7i along c."]}, "run_times": {"this_property": ["r²SCAN single point with independent-particle optics (11 atoms, 396 k-points, 166 bands, k·p interpolation between the k-points): 4.8 min on 4 vCPUs (Intel Xeon)."]}}